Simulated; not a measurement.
{"formula": "Pd3PtAg", "space_group": "C2/m", "property": "plasma frequency and Fermi velocity", "method": {"name": "r²SCAN", "program": "The DFT code and BoltzTraP2 26.3.1", "known_error": "In our tests on 28 metals, its plasma frequencies missed the measured ones by 13% in the median and were mostly too high, most of all in the magnets Fe and FeSn, at 1.7 and 2.6 times the measured."}, "notes": ["BoltzTraP2 interpolated the bands from 9114 irreducible k-points. The sums over the Fermi surface are at 300 K, without spin–orbit coupling. The plasma frequency is Drude's, unscreened. All electrons are taken to have one mean free path λ, which isn't calculated. Correlations that make electrons heavier are left out.", "These are the figures of the magnetic order that is given, and can change much with that order.", "The remaining notes are on the crystal's structure and ground state.", "The magnetic orders were compared without spin–orbit coupling, which is strong on Pt, and can change which is lowest."], "caution": "The crystal's structure or ground state is in some doubt; see the notes after the results.", "values": {"plasma_frequency_eV": 4.47, "rms_fermi_velocity_1e5_m_per_s": 3.38, "resistivity_times_mean_free_path_1e-16_ohm_m2": 10.5, "lowest_plasma_frequency_eV": 3.55, "highest_plasma_frequency_eV": 5.51, "resistivity_times_mean_free_path_along_best_axis_1e-16_ohm_m2": 6.8, "resistivity_times_mean_free_path_along_worst_axis_1e-16_ohm_m2": 17.3, "spin_polarisation_of_current_percent": 28}, "structure": {"cell": {"a": 17.07, "b": 2.766, "c": 6.744, "beta": 103.58}, "sites": [["Pd", "4i", 0.0152, 0, 0.2231], ["Pd", "4i", 0.1831, 0, 0.3884], ["Pd", "4i", 0.2166, 0, 0.8149], ["Pt", "4i", 0.4154, 0, 0.4195], ["Ag", "4i", 0.3836, 0, 0.9794]], "relaxed_in": "r²SCAN", "starting_structure": "a calculated one from the Alexandria database"}, "ground_state": {"method": "r²SCAN", "program": "dft", "energy_above_hull_meV_per_atom": 52, "magnetic_order": "ferromagnetic"}, "notes_on_the_results": {"notes": ["The plasma frequency is 5.51 eV along b, 4.11 at 17° from [101] and 3.55 at 26° from c, with a root mean square of 4.47.", "The resistivity times λ is 6.80 × 10⁻¹⁶ Ω m² along b, 12.2 at 24° from [101] and 17.3 at 24° from [10−1], with a harmonic mean of 10.5.", "The mean plasma frequency is 3.58 eV for the majority spin and 2.67 eV for the minority spin, which add in squares. In these sums the two spins have 0.22 and 0.82 states per eV and atom, with root-mean-square velocities of 5.88 and 2.28 × 10⁵ m/s. With one relaxation time, the current's spin polarisation is 28%, in favour of the majority spin.", "The remaining notes are on the crystal's structure and ground state.", "DFT often gives a metal weak moments that the real one lacks, so this one's may not be real.", "Spin–orbit coupling takes the ground state's largest spin moment from 0.39 to 0.27 μB."]}, "run_times": {"this_property": ["r²SCAN single point with band energies, 42 runs (10 atoms, 720 k-points, spin-polarised): from 40 s (bands at 345 k-points) to 2.0 min (bands at 380 k-points) on 16 vCPUs, summing to 50 min.", "BoltzTraP2, band interpolation and Boltzmann transport, 4 runs (10 atoms): from 16 s (29 bands, 153 irreducible k-points) to 55 s (30 bands, 2,761 irreducible k-points) on 4 vCPUs (AMD EPYC), summing to 1.9 min.", "BoltzTraP2, band interpolation and Boltzmann transport (10 atoms, 30 bands, 9,114 irreducible k-points): 4.5 min on 32 vCPUs (AMD EPYC).", "Together these used 16 vCPU-hours."]}}